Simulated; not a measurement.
{"formula": "Ti3PtAl2N", "space_group": "Fd-3m", "property": "electric field gradients and quadrupole couplings", "method": {"name": "r²SCAN", "program": "dft", "known_error": "In our tests on 74 crystals, 83 quadrupole couplings of various elements lay typically 10% from the measured ones, and within 25% four times in five, though small ones can be far off."}, "notes": ["The gradients are for atoms at rest. Vzz is the tensor's principal value of largest size. A coupling is the size of eQVzz/h, for the isotope's tabulated quadrupole moment Q (Stone, IAEA, INDC(NDS)-0833, 2021).", "Spin–orbit coupling is left out, which can move the gradients at and beside Pt. In our tests it moved some heavy elements' by next to nothing, and Bi's in Bi₂Se₃ by over half."], "caution": "Some of these results are doubtful; see the notes after them.", "structure": {"origin_choice": 2, "cell": {"a": 11.523}, "sites": [["Ti", "48f", 0.4426, 0.125, 0.125], ["Pt", "16c", 0, 0, 0], ["Al", "32e", 0.2097, 0.2097, 0.2097], ["N", "16d", 0.5, 0.5, 0.5]], "relaxed_in": "r²SCAN", "starting_structure": "a guess, made by putting other elements into another crystal's structure, and relaxing or resizing it with learned potentials"}, "values": {"sites": {"Ti": {"Vzz_1e21_V_per_m2": -1.83, "asymmetry": 0.89, "isotope": "49Ti", "quadrupole_coupling_size_MHz": 10.9, "highest_NQR_line_MHz": 2.14}, "Pt": {"Vzz_1e21_V_per_m2": null}, "Al": {"Vzz_1e21_V_per_m2": 0.1, "asymmetry": 0.0, "Vzz_axis": "along ⟨111⟩", "isotope": "27Al", "quadrupole_coupling_size_MHz": 0.369, "highest_NQR_line_MHz": 0.111}, "N": {"Vzz_1e21_V_per_m2": -0.5, "asymmetry": 0.0, "isotope": "14N", "quadrupole_coupling_size_MHz": 0.249, "highest_NQR_line_MHz": 0.187}}}, "ground_state": {"method": "r²SCAN", "program": "dft", "energy_above_hull_meV_per_atom": 0, "magnetic_order": "none"}, "notes_on_the_results": {"notes": ["In 10²¹ V/m², Vzz comes out as −6.37 (asymmetry 0.00) at Pt. That isn't given as a value, since it's what is left of large parts that cancel, on which our codes have disagreed.", "At Al, a coarser mesh of k-points changes the gradient by 7%.", "Among the atoms of Al, Vzz lies along 4 different directions.", "By Löwdin's projections, Al's p orbital along the axis of Vzz holds 0.84 electrons, and the two across it 0.89 each on average. These counts move charge from anions to cations, so they compare only between sites with like neighbours, and to about 0.03 electron. In our tests an imbalance of under 0.2 electron followed the gradient poorly.", "At Ti and N, a coarser mesh of k-points may change the gradient by up to a quarter, or by 0.04 × 10²¹ V/m² where it is small.", "Where the asymmetry is near 1, Vzz's sign and axis say little."]}, "run_times": {"this_property": ["r²SCAN single point with electric field gradients (28 atoms, 7×7×7 k-mesh): 9 s on 16 vCPUs (AMD EPYC).", "r²SCAN single point with electric field gradients (28 atoms, 5×5×5 k-mesh): 21 s on 4 vCPUs (Intel Xeon).", "r²SCAN single point (28 atoms, 6×6×6 k-mesh): 39 s on 4 vCPUs (Intel Xeon).", "Together these used 6.4 vCPU-minutes."]}}